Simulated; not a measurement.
{"title": "As₄(g) → As₄*, on GaAs(111)B-2×2", "sort": "adsorption of a growth species", "process": "epitaxy on GaAs from the vapour, or its doping, pretreatment or contamination", "equation": "As₄(g) → As₄*", "surface": "GaAs(111)B-2×2: one As trimer and one rest atom in each 2×2 unit. It is clean. In the equation, * marks a group on the surface.", "molecules": ["tetraarsenic"], "series": [{"series": "adsorption of a growth species, as the reaction changes (crystal: GaAs; face: (111)B-2×2; cover: none)", "what_changes": "the reaction", "here": "As₄(g) → As₄*"}, {"series": "adsorption of a growth species, as the face changes (reaction: As₄(g) → As₄*; crystal: GaAs; cover: none)", "what_changes": "the face", "here": "(111)B-2×2"}, {"series": "adsorption of a growth species, as the crystal changes (reaction: As₄(g) → As₄*; face: (111)B-2×2; cover: none)", "what_changes": "the crystal", "here": "GaAs"}], "method": {"slab": "The slab has 6 atomic layers, and was built at the bulk's r²SCAN+rVV10 lattice constants. Its lowest two layers are held, as is the underside's ending of H on three dangling bonds in four and AsH₃ on the fourth. The top's reconstruction and cover were chosen, and weren't tested against others. For this record DFT relaxed all but the 45 held atoms of the slab's 102 (Ga₃₆As₄₈H₁₈), in a periodic cell of 13.83 by 13.83 Å at 60° (1.66 nm²) that is 30 Å high.", "dft": "Plane-wave PAW DFT in our DFT code, with a cutoff of 510 eV (around which the plane waves fade out), a 2×2 mesh of k-points shifted from Γ by 0.5 and 0.5 of a step, Gaussian smearing of 0.02 eV and a dipole correction. Each gas is one molecule in a box, at the same cutoff. Structures were converged on r²SCAN+rVV10's own forces, to 0.03 eV/Å unless a doubt says otherwise, by our optimiser, in which a learned potential only chooses the next point. Each energy is then a single point with a search for lower electronic states, magnetic ones included. The values in HSE06-D3(BJ), rev-vdW-DF2, RPBE and ωB97M-V are such single points on r²SCAN+rVV10's structures, and not those methods' own minima or saddles. RPBE has no dispersion term, so can put a state that dispersion binds, as it does a large adsorbed molecule, far too high.", "search": "Where a state's sites or forms were searched, that was done with the potential PET-MAD (PET-MAD-S 1.6, learned from r²SCAN without spin), with D3(BJ) added. DFT relaxed the lowest few, and its lowest is given, passing over any that were seen to have split or swapped atoms. A lower form may exist."}, "known_errors": ["This sort of step hasn't been checked against measurements. Where 17 of our saddles' energies from the gas were set against experiments, mostly for small molecules on silicon and metals, r²SCAN+rVV10 was off by 0.38 eV on average (70% of their mean size), and too low in 16. On the same structures the error was 0.30 eV (55%) in rev-vdW-DF2, 0.28 eV (51%) in RPBE.", "On our structures, mostly of non-metals, VASP's single points repeated 133 of r²SCAN+rVV10's barriers to 0.008 eV on average (1% of their mean size), and 159 reaction energies to 0.012 eV (1%). A finer k-mesh moved such values by under 0.01 eV on average (under 1%), and by 0.17 eV at most.", "Energies are electronic ones, extrapolated to no smearing, with no zero-point, thermal or entropy terms and no spin–orbit coupling. They hold for this slab and coverage, and the slab's size wasn't varied for this case."], "values": [{"quantity": "adsorption energy", "definition": "The energy with the molecule in the lowest place that was found, less that of the surface and the molecule apart, so it's negative where it binds. No path from the gas was calculated.", "eV": {"r²SCAN+rVV10": -0.54, "HSE06-D3(BJ)": -0.97, "rev-vdW-DF2": -0.53, "RPBE": 0.27, "ωB97M-V": -0.62}, "agreement": "The slab's 4 methods with dispersion agree on the sign, and span 0.44 eV, or 81% of r²SCAN+rVV10's value. RPBE, without dispersion, has the opposite sign to r²SCAN+rVV10."}], "states": {"about": "All of these are r²SCAN+rVV10's, unless a key names another method. An atom's number is its place in the cell, and a bonded neighbour is any atom within about 1.3 times the sum of the covalent radii, which at a saddle can be a mere contact. Bader's charges are left out where their basins were doubtful, and on a slab with covalent bonds between like atoms, where their signs can mislead. Löwdin's are on another scale, and are too positive by the electrons that their orbitals miss, as their mean shows. A slab's gap and edges are those of the whole thin slab at its k-points, surface states and underside included, so they aren't the material's own. Those points omit Γ, so they can overstate even the slab's gap, and serve only to compare states. Where a molecule has no bound empty level, its LUMO is a state of its box. The dipole is the whole cell's, and is positive where its positive end is on top.", "each": [{"state": "the surface", "formula": "Ga₃₆As₄₈H₁₈", "forms_relaxed_by_dft": 1, "loewdin_charges_e": {"mean of all atoms": 0.03}, "gap_eV": {"r²SCAN+rVV10": 1.77, "HSE06-D3(BJ)": 2.16}, "band_edges_from_the_vacuum_eV": {"r²SCAN+rVV10": {"highest_filled": -5.31, "lowest_empty": -3.54}, "HSE06-D3(BJ)": {"highest_filled": -5.48, "lowest_empty": -3.33}}, "dipole_e_Å": -1.54}, {"state": "As₄ in the gas", "formula": "As₄", "bonded_neighbours_Å": {"As1": "As2 2.42, As4 2.42, As3 2.42", "As2": "As1 2.42, As3 2.42, As4 2.42"}, "loewdin_charges_e": {"As1": 0.07, "As2": 0.07, "mean of all atoms": 0.07}, "homo_lumo_gap_eV": {"r²SCAN+rVV10": 4.6, "HSE06-D3(BJ)": 5.15}}, {"state": "As₄ on the surface", "formula": "Ga₃₆As₅₂H₁₈", "forms_relaxed_by_dft": 2, "bonded_neighbours_Å": {"As103": "As105 2.42, As104 2.43, As106 2.44", "As104": "As105 2.42, As103 2.43, As106 2.44"}, "loewdin_charges_e": {"As103": 0.06, "As104": 0.06, "mean of all atoms": 0.03}, "gap_eV": {"r²SCAN+rVV10": 1.76, "HSE06-D3(BJ)": 2.15}, "band_edges_from_the_vacuum_eV": {"r²SCAN+rVV10": {"highest_filled": -5.33, "lowest_empty": -3.57}, "HSE06-D3(BJ)": {"highest_filled": -5.52, "lowest_empty": -3.37}}, "dipole_e_Å": -1.57, "positions_Å": "As103 10.06 0.01 20.64; As104 12.16 1.23 20.78; As105 12.14 -1.09 20.07; As106 11.67 -0.53 22.39"}]}, "run_times": ["relaxations with the learned potential PET-MAD and D3(BJ) (106 atoms): 227 s on 8 vCPUs (AMD EPYC).", "r²SCAN+rVV10 relaxation in our DFT code, with the learned potential PET-MAD choosing the steps, 3 runs (102 to 106 atoms): 240 to 492 s each on 16 vCPUs (AMD EPYC, Intel Xeon).", "r²SCAN+rVV10 single point in our DFT code, with a search for lower electronic states, 3 runs (102 to 106 atoms): 200 to 522 s each on 16 vCPUs (AMD EPYC, Intel Xeon).", "rev-vdW-DF2 single point in our DFT code, with a search for lower electronic states, 2 runs (102 to 106 atoms): 166 to 198 s each on 16 vCPUs (AMD EPYC, Intel Xeon).", "RPBE single point in our DFT code, with a search for lower electronic states, 2 runs (102 to 106 atoms): 236 to 486 s each on 16 vCPUs (AMD EPYC, Intel Xeon).", "HSE06-D3(BJ) single point in our DFT code, with a search for lower electronic states (102 atoms): 793 s on 32 vCPUs (AMD EPYC).", "ωB97M-V single point in our DFT code, with a search for lower electronic states (102 atoms): 3,471 s on 32 vCPUs (AMD EPYC).", "r²SCAN+rVV10 relaxation of a molecule in our DFT code, with the learned potential PET-MAD choosing the steps (4 atoms): 13 s on 8 vCPUs (AMD EPYC).", "r²SCAN+rVV10 single point of a molecule in our DFT code, with a search for lower electronic states (4 atoms): 14 s on 8 vCPUs (AMD EPYC).", "rev-vdW-DF2 single point of a molecule in our DFT code, with a search for lower electronic states (4 atoms): 10 s on 8 vCPUs (AMD EPYC).", "RPBE single point of a molecule in our DFT code, with a search for lower electronic states (4 atoms): 6 s on 8 vCPUs (AMD EPYC).", "HSE06-D3(BJ) single point of a molecule in our DFT code, with a search for lower electronic states (4 atoms): 14 s on 8 vCPUs (AMD EPYC).", "ωB97M-V single point of a molecule in our DFT code, with a search for lower electronic states (4 atoms): 32 s on 8 vCPUs (AMD EPYC).", "HSE06-D3(BJ) single point in our DFT code, with a search for lower electronic states (106 atoms): 38 s on one H100.", "ωB97M-V single point in our DFT code, with a search for lower electronic states (106 atoms): 112 s on one H100."]}